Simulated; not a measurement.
{"formula": "ErNi2Si2", "space_group": "I4/mmm", "property": "orbital make-up of the electronic states", "method": {"name": "r²SCAN, with Löwdin's projections of the states", "program": "our DFT code", "known_error": "In our tests on 61 crystals, our DFT code and VASP agreed within 0.05 eV on a centre and 1 point on a share nine times in ten, but another choice of orbitals often changes a share by 10 to 60% of itself, and typically moves a centre by 0.1 eV, or by 0.3 for an early metal's d and 0.7 for a metal's p."}, "notes": ["Our DFT code projects the states on free atoms' orbitals, made orthogonal by Löwdin's method, and our own script averages over energy, so counts and shares are approximate.", "A shell's centre is the mean energy of the middle 80% of its filled states, over all its element's atoms, and its marks are the means around their 10% and 90% points. Its count includes its share of the bonds, so a formally empty shell has one too.", "Energies are from the Fermi level, and states are counted down to −12 eV, or −17 for Er 5d and Si 3p. A shell may have gaps between its marks, so its centre is a mean and needn't be a level. Weight in a distant band can pull a mark far out, and the centre too.", "Densities of states are of both spins, and are converged to about 5%, except beside narrow peaks and in dips. Those at the Fermi level are averaged over about 0.1 eV, so beside a steep edge they take in its tail.", "The rest of the states lies in shells that aren't named, such as most elements' outer s, or in no orbital, as between the atoms. Most metals' empty p shells aren't projected on, so their neighbours' counts and shares take in part of that weight.", "The d shell of Er is wide enough to take in part of the neighbours' states, so its weight in the filled states and at the Fermi level can be too high.", "The remaining notes are on the crystal's structure and ground state.", "Er is calculated as trivalent, with its 4f electrons held in the core, so their moment and levels are left out. Its PAW file is pslibrary's, regenerated with an added f projector that was set by agreement with VASP."], "structure": {"cell": {"a": 3.918, "c": 9.45}, "sites": [["Er", "2a", 0, 0, 0], ["Ni", "4d", 0, 0.5, 0.25], ["Si", "4e", 0, 0, 0.3732]], "relaxed_in": "r²SCAN", "starting_structure": "a measured one from the Crystallography Open Database"}, "values": {"filled_shells": {"Er 5d": {"electrons_per_atom": 2.3, "centre_eV": -3.05, "lower_mark_eV": -8.5, "upper_mark_eV": -0.4}, "Ni 3d": {"electrons_per_atom": 8.9, "centre_eV": -2.4, "lower_mark_eV": -4.0, "upper_mark_eV": -0.9}, "Si 3p": {"electrons_per_atom": 3.1, "centre_eV": -3.77, "lower_mark_eV": -6.7, "upper_mark_eV": -1.0}}, "states_at_the_fermi_level_per_eV_per_atom": 0.6, "mean_states_per_eV_per_atom_in_ranges_from_the_fermi_level": {"−1.5 to 0 eV": 0.66, "−0.3 to 0 eV": 0.69, "0 to 0.3 eV": 0.47, "0 to 1.5 eV": 0.32}, "shares_at_the_fermi_level_percent": {"Ni 3d": 49, "Er 5d": 22, "Si 3p": 22, "the rest": 8}, "states_at_the_fermi_level_per_eV_per_atom_of_its_element": {"Er 5d": 0.65, "Ni 3d": 0.73, "Si 3p": 0.32}}, "ground_state": {"method": "r²SCAN", "program": "our DFT code", "energy_above_hull_meV_per_atom": 0, "magnetic_order_without_4f_moments": "none"}, "notes_on_the_results": {"notes": ["Within 1.5 eV of the Fermi level the density of states, per eV and atom and averaged over about 0.1 eV, is highest (0.94) at −1.45 eV. Within 1.5 eV of the Fermi level it is lowest (0.16) at the upper end of that range."]}, "run_times": {"this_property": ["Our DFT code, r²SCAN single point with density of states (5 atoms, 10×10×10 k-mesh, 18×18×18 k-mesh for the density of states): 34 s on 4 vCPUs (Intel Xeon)."]}}